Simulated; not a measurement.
{"formula": "Ba3AlBi3", "space_group": "Cmce", "property": "relaxed structure and formation energy", "method": {"name": "r²SCAN+rVV10", "program": "our DFT code"}, "notes": ["A learned potential took the relaxation's first steps, and DFT finished it. No distortion of lower symmetry was looked for, except any that an order of spins or orbitals brings, so the crystal may be unstable against one.", "The values with spin–orbit coupling rest on a further run, with no atom moved. All the others leave it out. In our tests on six compounds, our DFT code and VASP differed by 0.01 eV per atom on average in the coupling's effect on the formation energy.", "The hull is built from a list of measured and predicted phases of these elements, in the same method. Most of those were relaxed by a learned potential and then loosely by DFT, which in a few left the potential's cell as it was.", "Without spin–orbit coupling, which lowers free atoms of Tl, Pb, Bi and Po, the cohesive energy is too high.", "A label such as Ba1 counts that element's sites, in the structure's order.", "The formation energy is relative to bcc Ba, fcc Al and rhombohedral Bi.", "Our list of phases has no other structure of this formula, so none was compared.", "Its band edges weren't searched for again with spin–orbit coupling, so its gap with that may be too wide. Its two gaps alone don't show whether spin–orbit coupling has inverted the bands.", "Without spin–orbit coupling, the gap in r²SCAN+rVV10 of a compound of Pb, Bi or Po can be far wider than the real one, as it is in PbTe and Bi₂Te₃.", "With spin–orbit coupling a gap in r²SCAN+rVV10 is usually too narrow, unless the bands are inverted, so it needn't be nearer the real one than the gap without."], "caution": "Some of these results are doubtful; see the notes after them.", "values": {"formation_energy_eV_per_atom": -0.984, "energy_above_hull_meV_per_atom": 0, "cohesive_energy_eV_per_atom": 3.56, "band_gap_eV": 0.56, "gap_is_direct": true, "least_direct_gap_eV": 0.56, "density_g_per_cm3": 6.27, "volume_Å3_per_atom": 40.33, "magnetic_order": "none", "formation_energy_with_spin_orbit_eV_per_atom": -0.966, "band_gap_with_spin_orbit_eV": 0.08, "least_direct_gap_with_spin_orbit_eV": 0.08, "dimensions_of_bonding": 3, "is_polar": false, "nearest_neighbours_Å": {"Al–Bi": 2.8, "Ba–Al": 3.45, "Ba–Bi": 3.55}, "neighbours": {"Ba1": "6 Bi at 3.55 to 3.84 Å and 2 Al at 3.60 Å", "Ba2": "1 Al at 3.45 Å and 6 Bi at 3.58 to 3.83 Å", "Al": "4 Bi (2 at 2.80 and 2 at 2.81 Å) and 4 Ba (2 at 3.45 and 2 at 3.60 Å)", "Bi1": "2 Al at 2.81 Å (82° apart) and 6 Ba at 3.57 to 3.84 Å", "Bi2": "1 Al at 2.80 Å and 6 Ba at 3.55 to 3.72 Å"}, "shortest_distances_of_other_pairs_Å": {"Al–Al": 3.68}, "lowest_mixture_of_other_formulas": [{"formula": "Ba7Al4Bi9", "space_group": "Pmmn", "share_of_atoms": 0.504, "formation_energy_eV_per_atom": -0.831, "structure_is_by_analogy": true}, {"formula": "Ba5Bi4", "space_group": "Cmce", "share_of_atoms": 0.454, "formation_energy_eV_per_atom": -1.187, "structure_is_by_analogy": true}, {"formula": "Al", "share_of_atoms": 0.042}], "energy_above_that_mixture_meV_per_atom": -27}, "structure": {"cell": {"a": 21.522, "b": 7.311, "c": 14.352}, "sites": [["Ba", "8f", 0, 0.189, 0.1459], ["Ba", "16g", 0.174, 0.1971, 0.8715], ["Al", "8d", 0.4145, 0, 0], ["Bi", "8f", 0, 0.2072, 0.3957], ["Bi", "16g", 0.1599, 0.2037, 0.6214]], "relaxed_in": "r²SCAN+rVV10", "before_relaxation": {"source": "a calculated one from the Alexandria database", "space_group": "Cmce", "cell": {"a": 21.832, "b": 7.398, "c": 14.526}, "sites": [["Ba", "8f", 0, 0.1906, 0.1443], ["Ba", "16g", 0.1741, 0.1992, 0.8722], ["Al", "8d", 0.4142, 0, 0], ["Bi", "8f", 0, 0.2055, 0.3947], ["Bi", "16g", 0.16, 0.205, 0.6218]]}}, "notes_on_the_results": {"notes": ["With a gap as narrow as this crystal's, r²SCAN+rVV10 can put the wrong valley lowest, as it does in Ge.", "The relaxed crystal is itself among the listed phases, one built by analogy with a form of Ba₃AlSb₃.", "No moments survive from a start with parallel spins.", "The band gap is direct, at Γ."], "on_the_method": {"known_error": "On compounds with a large volume per atom in our tests, it missed measured formation enthalpies by 0.06 eV per atom and volumes by 1.7% on average. Its competing phases and elements may have used any of our builds. Put on one zero, their energies agreed within 0.13 meV per atom in nine of ten, but about one magnetic run in fifty ended in another state."}}, "run_times": {"relaxation_and_ground_state": ["The learned potential PET-MAD, first guess at the structure, which DFT may not use (28 atoms): 10 s on 4 vCPUs (AMD EPYC).", "Our DFT code, r²SCAN+rVV10 single point (28 atoms, 12 k-points, spin-polarised): 17 s on 16 vCPUs (AMD EPYC).", "Our DFT code, r²SCAN+rVV10 single point (28 atoms, 12 k-points): 17 s on 4 vCPUs (AMD EPYC).", "Our DFT code, r²SCAN+rVV10 relaxation, 2 runs (28 atoms): 14 s (45 k-points, 2 steps) and 28 s (16 k-points, 6 steps) on 16 vCPUs (AMD EPYC).", "Our DFT code, r²SCAN+rVV10 single point with band energies, 2 runs (28 atoms, 24 k-points): 15 s (bands at 4 k-points) and 35 s (bands at 49 k-points) on 16 vCPUs (AMD EPYC).", "Our DFT code, r²SCAN+rVV10+SOC single point with band energies (28 atoms, 12 k-points, bands at 7 k-points): 38 s on 16 vCPUs (AMD EPYC).", "Together these used 41 vCPU-minutes."]}}